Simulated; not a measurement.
{"formula": "Sc5CoNi4", "space_group": "P4/mmm", "property": "magnetic moments under pressure", "method": {"name": "r²SCAN, from cells of slightly less and more volume with the shape and atoms relaxed, at 0 K", "program": "dft", "known_error": "In our tests of r²SCAN on three strongly magnetic metals, the net moment's fall with pressure was within 12% of the measured one in two of them, but three times too small in YFe₂, and in 29 crystals whose d ln m/d ln V was 1 or more, another meta-GGA found no magnetic order in half, and typically differed by a factor of two in the rest."}, "notes": ["The remaining notes are on the crystal's structure and ground state.", "r²SCAN puts the magnetic metals Cr, Fe and Co too low in energy beside many of their compounds, so one that has been made can seem unstable, most of all where that element is among its competing phases.", "r²SCAN can give a metal moments that are too large, or that the real one lacks, and can choose the wrong order."], "structure": {"cell": {"a": 3.153, "c": 15.677}, "sites": [["Sc", "1a", 0, 0, 0], ["Sc", "2g", 0, 0, 0.2002], ["Sc", "2g", 0, 0, 0.4012], ["Co", "1d", 0.5, 0.5, 0.5], ["Ni", "2h", 0.5, 0.5, 0.1006], ["Ni", "2h", 0.5, 0.5, 0.2991]], "relaxed_in": "r²SCAN", "starting_structure": "a calculated one from the Alexandria database"}, "values": {"log_moment_slope_with_log_volume": 2.96, "hydrostatic_bulk_modulus_GPa": 111}, "ground_state": {"method": "r²SCAN", "program": "dft", "energy_above_hull_meV_per_atom": 5, "magnetic_order": "antiferromagnetic"}, "notes_on_the_results": {"notes": ["With 2% less and more volume (steps of 0.02 in ln V), and the shape and atoms relaxed, in the same magnetic order, the pressure changes by +2.31 and −2.13 GPa, which is a bulk modulus of 111 GPa. Each 1% of volume changes a by 0.35% and c by 0.30%.", "The integral of the spin density's size, which is 0.29 μB per atom, changes by −5.86% when squeezed and by +5.99% when stretched, so d ln m/d ln V is 2.96."]}, "run_times": {"this_property": ["r²SCAN relaxation in a fixed cell, 7 runs (20 atoms, 288 k-points, spin-polarised): from 42 s (1 step) to 2.0 min (4 steps) on 16 vCPUs (AMD EPYC), summing to 8.4 min."]}}